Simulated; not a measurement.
{"formula": "AgCuCdSiSe4", "space_group": "I-4", "property": "band gap's change with temperature", "method": {"name": "the non-adiabatic theory of Allen, Heine and Cardona, with r²SCAN's electrons and harmonic phonons from displaced atoms in a supercell, and a learned potential's thermal expansion", "program": "VASP 6.6.1, with our DFT code for the Born charges, the electronic permittivity and the expansion's effect on the gap; UPET 0.3.1 for the learned potentials; phonopy 4.13.0 to test the phonons; and our own scripts for the force constants, the longest polar waves, Fröhlich's estimate and the expansion", "known_error": "In our tests on tetrahedral group IV, III–V and II–VI semiconductors, 12 slopes near 300 K were typically 12% off measurement, mostly too gentle, and 15 zero-point shifts 40% off (most against the values in Miglio et al., arXiv:2011.12765), mostly too large in size, but other crystals may err far more: in LiH the method missed nearly all of the gap's measured fall from 0 to 300 K."}, "notes": ["Each shift, and each change of the cell, is from the static crystal, whose atoms are at rest. A band edge's shift is positive upward in energy. The edges' wave vectors are the ground state's, and a real or warm crystal may order its valleys otherwise. Excitons, spin–orbit coupling and the phonons' anharmonicity are left out.", "The thermal expansion is by the quasi-harmonic approximation to first order, in the learned potential PET-OMAD, on a structure that the potential relaxed and DFT didn't. Its strains are put on the cell that is given, and DFT gives their effect on the gap.", "Such potentials' expansions are typically 10 to 20% off measurement, and sometimes far more, and they often err on which axis expands more.", "The phonons were calculated in one supercell, of 64 atoms and with one wave vector for its electrons, and interpolated to a mesh of 16×16×16, with a correction for longer polar waves.", "The interpolation has the atoms' dipoles but not their quadrupoles, which overstates the piezoelectric coupling to sound, and can steepen the gap's fall by a few hundredths of a meV/K.", "Fröhlich's binding, αħω, is what the field of the polar phonons alone would give a carrier at its band edge, and is only for comparison. Its mass is the square of the mean of √m over directions and over the edge's bands, a polar phonon's energy from the edge.", "The gap at 300 K is the ground state's gap plus the shift, so it has that gap's error.", "The remaining notes are on the crystal's structure and ground state.", "r²SCAN puts Cu's and Ag's filled d levels too high, so such a compound's gap is typically 0.6 to 1.1 eV too narrow, and can close."], "values": {"slope_at_300_K_meV_per_K": -0.13, "zero_point_shift_meV": -54, "shift_at_300_K_meV": -68, "change_from_0_to_300_K_meV": -14, "band_gap_at_300_K_in_r²SCAN_eV": 0.59, "by_vibrations_at_a_fixed_lattice": {"slope_at_300_K_meV_per_K": -0.06, "zero_point_shift_meV": -39, "shift_at_300_K_meV": -43}, "by_thermal_expansion": {"slope_at_300_K_meV_per_K": -0.07, "zero_point_shift_meV": -15, "shift_at_300_K_meV": -25}, "valence_edge_at_a_fixed_lattice": {"at": "Γ", "slope_at_300_K_meV_per_K": 0.02, "zero_point_shift_meV": 21, "shift_at_300_K_meV": 20}, "conduction_edge_at_a_fixed_lattice": {"at": "Γ", "slope_at_300_K_meV_per_K": -0.04, "zero_point_shift_meV": -18, "shift_at_300_K_meV": -23}, "frohlich_coupling": {"hole": 0.68, "electron": 0.28}, "frohlich_binding_meV": {"hole": 16, "electron": 6}, "frohlich_mass_m_e": {"hole": 0.62, "electron": 0.11}, "mean_electronic_permittivity": 8.1, "mean_static_permittivity": 11.1, "mean_polar_phonon_meV": 23, "mean_phonon_meV": 19, "rms_displacement_along_one_axis_pm": {"Si": {"0 K": 4.9, "300 K": 9.8}, "Cu": {"0 K": 5.6, "300 K": 15.0}, "Se": {"0 K": 4.5, "300 K": 11.6}, "Ag": {"0 K": 5.5, "300 K": 17.5}, "Cd": {"0 K": 4.8, "300 K": 14.2}}, "volume_change_in_a_learned_potential_percent": {"0 K": 0.49, "300 K": 1.05}, "axes_change_at_300_K_in_a_learned_potential_percent": {"a": 0.09, "c": 0.87}}, "structure": {"cell": {"a": 5.832, "c": 11.269}, "sites": [["Ag", "2a", 0, 0, 0], ["Cu", "2b", 0, 0, 0.5], ["Cd", "2c", 0, 0.5, 0.25], ["Si", "2d", 0, 0.5, 0.75], ["Se", "8g", 0.2054, 0.2622, 0.6265]], "relaxed_in": "r²SCAN", "starting_structure": "a calculated one from the Open Quantum Materials Database"}, "ground_state": {"method": "r²SCAN", "program": "our DFT code", "energy_above_hull_meV_per_atom": 12, "band_gap_eV": 0.66, "magnetic_order": "none"}, "notes_on_the_results": {"notes": ["A second learned potential, PET-MAD, gives its own expansion, likewise of a structure that it relaxed, which moves the gap by −14 meV at 0 K and −24 meV at 300 K, with a slope of −0.063 meV/K.", "Halving that mesh moves the shifts at 0 and 300 K by 9 and 1 meV, and the slope by 0.03 meV/K.", "In VASP's runs for the vibrations, the gap between the wave vectors of the ground state's edges is 0.65 eV before any shift.", "The real gap of some compounds of Cu or Ag widens with warming. If this is such a crystal, even the slope's sign may be wrong. After our tests, and with our DFT code, this method gave PbTe +0.03 meV/K in all and −0.08 at a fixed lattice, against a measured +0.3 to +0.5 (quoted in arXiv:1809.02643)."]}, "run_times": {"this_property": ["Our DFT code, r²SCAN single point, 8 runs (8 atoms, 200 k-points): 15 to 18 s each on 4 vCPUs (AMD EPYC), summing to 2.2 min.", "Our DFT code, r²SCAN DFPT permittivity and Born charges with their ground state (8 atoms, 200 k-points, further k-points of its own for the field's response): 57 s on 16 vCPUs (AMD EPYC).", "The learned potential PET-OMAD, relaxation, and quasi-harmonic phonons in supercells (8-atom unit cell): 1.9 min on 4 vCPUs (AMD EPYC).", "Our DFT code, r²SCAN single point with band energies, 7 runs (8 atoms, 128 k-points, bands at 44 k-points): 17 to 22 s each on 4 vCPUs (AMD EPYC), summing to 2.2 min.", "The learned potential PET-MAD, relaxation, and quasi-harmonic phonons in supercells (8-atom unit cell): 2.7 min on 4 vCPUs (AMD EPYC).", "Our DFT code, r²SCAN single point with band energies, 3 runs (8 atoms, 128 k-points, bands at 5 k-points): 9 to 11 s each on 4 vCPUs (AMD EPYC), summing to 29 s."]}}